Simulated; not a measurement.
{"film": "amorphous In–Ga–Zn oxide (In:Ga:Zn = 2:1:2)", "defect": "one added H", "method": "Plane-wave PAW DFT in VASP 6.6.1, with the potentials In_d, Ga_d_GW, Zn, O and H, at 450 eV, in a periodic amorphous cell of about 72 metal atoms, made self-consistent at the one k-point (¼, ¼, ¼). Each run begins with a rough one in PBEsol, which in a charged cell gives a BRMIX warning, as it starts from neutral atoms. Every run is a single point at a structure that r²SCAN relaxed in our DFT code, in a cell that a learned potential had quenched. A defect's structure is a minimum from a search about one site. It needn't be the lowest there, nor its charge the stable one. The cell has one defect for about 100 O, and a uniform background cancels any charge. Its O are matched to the perfect film's by the least movement, which also names any vacant site, and a distance from the defect is from the nearest of that site and its H. r²SCAN and LAK are meta-GGAs, and HSE06 is a screened hybrid. A quadrupole coupling, as NMR sees it, is C_Q = eQV_zz/h, where V_zz is the largest principal value in size of the electric field gradient at the nucleus, with the atoms at rest and no spin. η is that tensor's asymmetry, from 0 to 1, and near 1 the sign of C_Q means little. Q is 2.85783 for ²H, −25.58 for ¹⁷O, 772 for ¹¹⁵In, 107 for ⁷¹Ga and 122 for ⁶⁷Zn, in mb (Pyykkö, Mol. Phys. 116, 1328, 2018), the last good to 8%. The cores are frozen, so their polarisation is left out. The atoms described are any H, any hydroxyl's O, the nearest metal to any H on metal and, where electrons are trapped, the nearby metal or pair of metals whose spheres gain most s electrons in r²SCAN. Beside an H, those must also match the metals that hold the electrons in our DFT code. If that leaves no O or no metal, the most changed one is added, which is that within 4 Å whose 1s level the defect moves most, up or down. In, Ga and Zn count as bonded to O within 2.65, 2.35 and 2.5 Å, and to H within 2.45, 2.2 and 2.25, and H to O within 1.3.", "film's_making": "The film is modelled by 7 cubic, periodic and stoichiometric cells of 161 atoms, with no surface and no hydrogen of their own. A learned potential cooled each from a melt, at 10 K/ps from 1,900 to 700 K, at no pressure. 1 more of this film's cells was dropped for beginning to crystallise. r²SCAN relaxed the cells to zero pressure, though a cube keeps a shear stress of about 1 GPa, and aged them: it put a vacancy (neutral, and +2) or a proton at each O, or a hydride beside each metal atom, relaxed, undid that and relaxed again, and kept any form that was over 0.04 eV lower with no O–O or metal–metal bond. A wider search can still find lower ones. A sputtered or ALD film isn't made so, and its structure may differ.", "known_errors": "Against PySCF's r²SCAN with all electrons in 11 small molecules, the gradients at In, Ga and Zn were on average 10 to 12% too small with the usual potentials, and 2 to 4% with semicore ones, which free the next s and p shells. With either they were about 4% too small at O, and 3% too large at H. In four cells of amorphous InGaZnO₄, semicore potentials raised In's by 10%, Ga's by 9% and Zn's by 4%. No value here is corrected for that. In five defects' cells with the usual potentials, a cutoff of 600 eV or four k-points moved an element's in r²SCAN by under 1% on average. No larger cell was tried, and no second code has repeated a film.", "lab_check": "Against seven measured couplings of Zn, Ga and O in crystalline oxides and hydroxides, r²SCAN's median miss was 20%, which misses our bar of 15%, LAK's 20% and HSE06's 18%. r²SCAN's were 20 to 26% too small at three Ga, 43% at the one Zn, and up to 17% too large at three O. With semicore potentials, which we tried afterwards, its median miss was 18%. We found none at In or H, or in a film.", "series": "Quadrupole couplings: added H atoms in amorphous In–Ga–Zn oxide (In:Ga:Zn = 2:1:2)", "cell": {"name": "cell 4, site 93, from a later search", "atoms_with_no_defect": "In28 Ga14 Zn28 O91", "side_Å": 12.72, "film's_density_g/cm³": 6.03}, "charge": "+1", "hydrogen_is": "a hydroxyl", "atoms_within_4_Å_of_the_defect_or_described_below,_by_their_numbers_in_this_cell,_xyz_in_Å": "H 161: 0.00 0.00 0.00; O 75: -0.77 -0.39 0.52; O 71: 1.37 0.26 -0.86; Zn 46: 0.57 -0.55 -2.40; In 10: -0.38 -2.56 0.50; In 19: -2.46 0.84 0.62; Zn 64: 2.60 -1.18 -0.39; O 92: -0.01 -2.35 -1.71; O 104: -1.21 0.13 -2.71; O 77: 1.42 2.31 1.28; In 13: 1.93 2.32 -0.76; In 23: 1.87 0.40 2.58; Zn 43: -0.35 2.31 2.27; O 128: 1.78 -2.81 0.45; O 115: -0.06 0.73 3.36; O 93: -1.76 2.72 1.16; O 78: 3.24 -0.75 1.45; O 134: -2.43 -2.73 -0.59; O 145: -0.92 -2.56 2.59; In 1: -2.13 -1.84 -2.63; In 22: -0.75 2.03 -3.26; O 129: 1.32 2.25 -2.93; In 18: -1.49 -0.79 3.61; O 81: -2.88 0.51 2.71", "nuclei": [{"nucleus": "²H of atom 161", "is": "a hydroxyl's H", "neighbours_(and_how_many_O_each_metal_has)": "nearest O at 1.008 and 1.64 Å; its O has In at 2.10 Å (5 O), In at 2.20 Å (6 O)", "C_Q_MHz": {"r²SCAN": 0.176, "LAK": 0.173, "HSE06": 0.175}, "η": {"r²SCAN": 0.11, "LAK": 0.11, "HSE06": 0.11}}, {"nucleus": "¹⁷O of atom 75", "is": "a hydroxyl's O", "neighbours_(and_how_many_O_each_metal_has)": "In at 2.10 Å (5 O), In at 2.20 Å (6 O); H at 1.008 Å", "from_the_defect_Å": 1.01, "in_the_perfect_film": "Zn at 1.99 Å (4 O), In at 2.06 Å (5 O), In at 2.14 Å (6 O)", "moved_from_there_Å": 0.27, "in_the_perfect_film_in_r²SCAN": {"C_Q_MHz": -5.37, "η": 0.93}, "C_Q_MHz": {"r²SCAN": 6.54, "LAK": 6.35, "HSE06": 6.74}, "η": {"r²SCAN": 0.36, "LAK": 0.42, "HSE06": 0.34}}, {"nucleus": "¹¹⁵In of atom 19", "is": "the most changed metal within 4 Å", "neighbours": "O at 2.06, 2.08, 2.10, 2.15 and 2.26 Å; nearest metal Zn at 3.05 Å", "from_the_defect_Å": 2.67, "in_the_perfect_film": "O at 2.06, 2.07, 2.11, 2.14 and 2.34 Å; nearest metal Zn at 3.00 Å", "moved_from_there_Å": 0.04, "in_the_perfect_film_in_r²SCAN": {"C_Q_MHz": -190, "η": 0.44}, "C_Q_MHz": {"r²SCAN": 186, "LAK": 183, "HSE06": 198}, "η": {"r²SCAN": 0.78, "LAK": 0.77, "HSE06": 0.75}}], "other_atoms_within_4_Å": {"columns": "the atom (and its neighbours), its distance from the defect in Å, C_Q in MHz in the perfect film in r²SCAN, the same here in r²SCAN, LAK and HSE06, and η here in r²SCAN", "rows": ["O 71 (InZn2) 1.64 4.68 -2.93 -2.72 -3.11 0.75", "Zn 46 (4 O) 2.53 29.1 -16.1 -16.3 -16.7 0.56", "In 10 (6 O) 2.64 155 92 91 95 0.76", "Zn 64 (4 O) 2.88 22.8 15.3 15.5 15.4 0.94", "O 92 (In2GaZn) 2.91 -3.47 -2.78 -2.69 -2.84 0.88", "O 104 (In2Zn) 2.97 5.50 -5.95 -5.52 -6.35 0.50", "O 77 (In3Zn) 3.00 -3.32 -3.14 2.92 -3.36 0.96", "In 13 (5 O) 3.11 168 156 154 169 0.51", "In 23 (5 O) 3.21 257 245 243 260 0.17", "Zn 43 (4 O) 3.26 -24.6 -25.2 -25.3 -26.7 0.27", "O 128 (InZn3) 3.35 -3.43 -3.37 -3.23 -3.53 0.63", "O 115 (In2Zn) 3.44 4.29 -3.58 -3.33 -3.81 0.62", "O 93 (InZn2) 3.45 5.26 4.74 4.39 4.90 0.78", "O 78 (InZn3) 3.63 -3.91 -3.58 -3.33 -3.79 0.55", "O 134 (In2GaZn) 3.70 -2.76 -2.40 -2.24 -2.50 0.44", "O 145 (In3, was In3Ga) 3.75 3.03 3.26 3.00 3.52 0.71", "In 1 (6 O) 3.85 -214 -198 -196 -208 0.73", "In 22 (4 O) 3.92 -170 -161 -160 -173 0.78", "O 129 (In2Zn2) 3.92 3.41 3.05 2.92 3.18 0.34", "In 18 (5 O) 3.99 -210 -202 -199 -214 0.74", "O 81 (In2GaZn) 3.99 1.30 -1.65 -1.62 -1.70 0.70"]}, "run_times": ["r²SCAN ground state, with core levels and field gradients, in VASP, 2 runs (161 to 162 atoms): 756 to 863 s each on 16 vCPUs (AMD EPYC, Intel Xeon).", "LAK ground state, with core levels and field gradients, in VASP (162 atoms): 795 s on 16 vCPUs (AMD EPYC).", "HSE06 ground state, with core levels and field gradients, in VASP (162 atoms): 2,924 s on 16 vCPUs (AMD EPYC)."]}